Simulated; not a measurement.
{"conductor": "Ir (fcc)", "boundary": "Σ9 (221)[1-10] symmetric tilt boundary", "disorientation_deg": 38.9, "guest": "Mo", "series": ["The resistance that guests add to the Σ9 (221)[1-10] symmetric tilt boundary of Ir (fcc)", "The resistance that Mo adds to conductors' grain boundaries"], "method": "Landauer transmission at zero bias between two semi-infinite perfect crystals, from plane-wave PAW DFT in our DFT code, in r²SCAN, PBEsol, LAK (the meta-GGA of Lebeda, Aschebrock and Kümmel) and PBEsol+SOC (with spin–orbit coupling), all on one structure. The junction's potential comes from a slab of 76 atoms, with about 15 Å or more of each crystal, k-points that span 38 Å or more, a Gaussian smearing of 0.1 eV and no search for lower electronic states. Each crystal's potential comes from a bulk run of its own. The plane waves fade out smoothly around 570 eV in r²SCAN, 330 eV in PBEsol, 570 eV in LAK and 330 eV in PBEsol+SOC. The conductance per area, G, is averaged over the electrons' energies at 300 K, with the atoms at rest, and is summed over 891 inequivalent k-points in r²SCAN, which the program refined. With G₁ and G₂ the perfect crystals' ballistic conductances, the specific resistance is 1/G − (1/G₁ + 1/G₂)/2, a formula that takes the arriving electrons' directions to be randomised. 1 fΩ m² is 10⁻¹⁵ Ω m². Those sizes and methods are of the cell with 4.51 guests per nm². The clean boundary has the same cutoffs, in its own repeat.", "structure_found_by": "The clean boundary is flat, ordered and at 0 K. 1,811 trials on interatomic potentials, ranked by the learned potential PET-MAD, proposed its forms. r²SCAN relaxed the best in a periodic bicrystal, whose boundaries are about 12 Å apart, and this is the lowest that ended soundly, or the simplest that ties with it. It was then set between two perfect crystals at r²SCAN's lattice, which were held at the offset of that bicrystal's grains, and r²SCAN relaxed the 20 Å between them again, in a slab with about 7 Å or more of each. At 1.13 guests per nm², a learned potential proposed the guest's sites, r²SCAN relaxed 6 of them, and the lowest sound one was taken. Each denser cell starts from that site in a smaller repeat, with no new search, so it needn't be the lowest form at its coverage, and whether it would form wasn't calculated. Every cell was relaxed as a bicrystal with guests at one of its two boundaries, whose grains could part and slide, and then between perfect crystals as the clean one was. The guests are an ordered array, and not a random one. The dilute guest had no moment over 0.1 μB, so no cell has spin.", "tests": "On 15 ordered grain boundaries in 11 conductors, 25 Å of each crystal in the slab changed the resistance by at most 0.5%. Relaxing a region about 10 Å thicker around each of those boundaries changed its resistance by at most 2%. As a second code, SIESTA with TBtrans repeated 200 of our smaller ordered boundaries in PBEsol, on the same structures and by the same formula. Of those, 95 had a guest, and 183 were drawn at random. It gave no result on 2 more. Our DFT code's whole resistance differed from SIESTA's by a median 1.3%, and by at most 20%. In seven null tests, in which the guest was the host's own atom in a shaken supercell, the resistance came within 1.5% of the clean boundary's, and our margin for a real change is twice that. Without the refined run, what the guests add in the main method moved by a median 0.2% of the clean boundary's resistance, and by at most 3%, in 51 cells of 19 cases. A null test at copper's coherent twin was then 3.6% off, so without that run the margin is 7% at a boundary that reflects under a tenth.", "lab_check": "We found no usable measurement of what a known amount of an impurity adds to a boundary's resistance. On elemental metals' clean boundaries this method missed its lab check, as in earlier studies, since real polycrystals resisted up to several times as much.", "the_dilute_site": {"about": "In r²SCAN, PBEsol and RPBE, on r²SCAN's structures, scaled to each method's lattice, at a fixed length and at 0 K. A negative energy favours the boundary over the guest's lowest site in the bulk. In 20 tests, twice the area moved such an energy by about 0.04 eV on average (3 to 6% of the mean size), and by 0.2 eV at most. The lab check above isn't of these energies.", "sort": "in place of Ir", "distance_from_the_boundary's_plane_A": 3.61, "segregation_energy_eV": {"r²SCAN": -0.2, "PBEsol": -0.19, "RPBE": -0.18}}, "by_coverage": [{"guests_per_nm2": 1.13, "guests'_spacing_along_their_rows_and_between_those_A": [9.8, 9.0], "doubts": ["Some of these results are doubtful; see the notes after them."], "results": {"r²SCAN": {"specific_resistance_fOhm_m2": 0.682, "conductance_per_fOhm_m2": 0.8384, "perfect_crystal's_ballistic_conductance_per_fOhm_m2": 1.96, "percent_of_channels_reflected": 57.1, "program's_estimate_of_the_k_sum's_error_in_the_conductance_percent": 0.9}, "PBEsol": {"specific_resistance_fOhm_m2": 0.656, "conductance_per_fOhm_m2": 0.8606, "perfect_crystal's_ballistic_conductance_per_fOhm_m2": 1.98, "percent_of_channels_reflected": 56.4, "program's_estimate_of_the_k_sum's_error_in_the_conductance_percent": 0.9}, "LAK": {"specific_resistance_fOhm_m2": 0.726, "conductance_per_fOhm_m2": 0.8025, "perfect_crystal's_ballistic_conductance_per_fOhm_m2": 1.92, "percent_of_channels_reflected": 58.3, "program's_estimate_of_the_k_sum's_error_in_the_conductance_percent": 0.9}, "PBEsol+SOC": {"specific_resistance_fOhm_m2": 0.72, "conductance_per_fOhm_m2": 0.7976, "perfect_crystal's_ballistic_conductance_per_fOhm_m2": 1.87, "percent_of_channels_reflected": 57.4, "program's_estimate_of_the_k_sum's_error_in_the_conductance_percent": 1.0}}, "clean_boundary's_specific_resistance_fOhm_m2": {"r²SCAN": 0.634, "PBEsol": 0.61, "LAK": 0.674, "PBEsol+SOC": 0.672}, "added_resistance_fOhm_m2": {"r²SCAN": 0.047, "PBEsol": 0.046, "LAK": 0.052, "PBEsol+SOC": 0.048}, "added_as_percent_of_the_clean": {"r²SCAN": 7, "PBEsol": 7, "LAK": 8, "PBEsol+SOC": 7}, "agreement": "All 4 methods with a value have it raise the resistance, by 7% to 8%.", "in_r²SCAN": {"guest's_neighbours_within_1.25_times_its_shortest_bonds_A": {"Ir": [2.64, 2.69, 2.69, 2.7, 2.7, 2.71, 2.71, 2.71, 2.71, 2.75, 2.75, 2.75]}, "widening_over_the_clean_boundary_A": 0.0, "grains'_slide_from_the_start_A": 0.01, "largest_change_in_a_distance_under_3.5_A_from_the_start_A": 0.01, "guest's_Bader_charge_e": 1.25}, "notes_on_the_results": {"doubts": ["In r²SCAN and PBEsol and LAK and PBEsol+SOC this cell or the clean one lacks the second, refined self-consistent run, so their difference is less sure."]}}, {"guests_per_nm2": 2.25, "guests'_spacing_along_their_rows_and_between_those_A": [5.4, 8.2], "doubts": ["Some of these results are doubtful; see the notes after them."], "results": {"r²SCAN": {"specific_resistance_fOhm_m2": 0.746, "conductance_per_fOhm_m2": 0.7958, "perfect_crystal's_ballistic_conductance_per_fOhm_m2": 1.96, "percent_of_channels_reflected": 59.4, "program's_estimate_of_the_k_sum's_error_in_the_conductance_percent": 0.9}, "PBEsol": {"specific_resistance_fOhm_m2": 0.717, "conductance_per_fOhm_m2": 0.818, "perfect_crystal's_ballistic_conductance_per_fOhm_m2": 1.98, "percent_of_channels_reflected": 58.6, "program's_estimate_of_the_k_sum's_error_in_the_conductance_percent": 0.8}, "LAK": {"specific_resistance_fOhm_m2": 0.794, "conductance_per_fOhm_m2": 0.7619, "perfect_crystal's_ballistic_conductance_per_fOhm_m2": 1.93, "percent_of_channels_reflected": 60.5, "program's_estimate_of_the_k_sum's_error_in_the_conductance_percent": 0.8}, "PBEsol+SOC": {"specific_resistance_fOhm_m2": 0.771, "conductance_per_fOhm_m2": 0.766, "perfect_crystal's_ballistic_conductance_per_fOhm_m2": 1.87, "percent_of_channels_reflected": 59.1, "program's_estimate_of_the_k_sum's_error_in_the_conductance_percent": 0.8}}, "clean_boundary's_specific_resistance_fOhm_m2": {"r²SCAN": 0.634, "PBEsol": 0.61, "LAK": 0.674, "PBEsol+SOC": 0.672}, "added_resistance_fOhm_m2": {"r²SCAN": 0.112, "PBEsol": 0.107, "LAK": 0.119, "PBEsol+SOC": 0.1}, "added_as_percent_of_the_clean": {"r²SCAN": 18, "PBEsol": 17, "LAK": 18, "PBEsol+SOC": 15}, "agreement": "All 4 methods with a value have it raise the resistance, by 15% to 18%.", "in_r²SCAN": {"guest's_neighbours_within_1.25_times_its_shortest_bonds_A": {"Ir": [2.64, 2.69, 2.69, 2.71, 2.71, 2.71, 2.71, 2.72, 2.72, 2.74, 2.74, 2.75]}, "widening_over_the_clean_boundary_A": 0.01, "grains'_slide_from_the_start_A": 0.03, "largest_change_in_a_distance_under_3.5_A_from_the_start_A": 0.06, "guest's_Bader_charge_e": 1.25}, "notes_on_the_results": {"doubts": ["In r²SCAN and PBEsol and LAK and PBEsol+SOC this cell or the clean one lacks the second, refined self-consistent run, so their difference is less sure."]}}, {"guests_per_nm2": 4.51, "guests'_spacing_along_their_rows_and_between_those_A": [2.7, 8.2], "doubts": ["Some of these results are doubtful; see the notes after them."], "results": {"r²SCAN": {"specific_resistance_fOhm_m2": 0.865, "conductance_per_fOhm_m2": 0.7266, "perfect_crystal's_ballistic_conductance_per_fOhm_m2": 1.96, "percent_of_channels_reflected": 62.8, "program's_estimate_of_the_k_sum's_error_in_the_conductance_percent": 0.8}, "PBEsol": {"specific_resistance_fOhm_m2": 0.827, "conductance_per_fOhm_m2": 0.7503, "perfect_crystal's_ballistic_conductance_per_fOhm_m2": 1.98, "percent_of_channels_reflected": 62.0, "program's_estimate_of_the_k_sum's_error_in_the_conductance_percent": 0.8}, "LAK": {"specific_resistance_fOhm_m2": 0.923, "conductance_per_fOhm_m2": 0.6934, "perfect_crystal's_ballistic_conductance_per_fOhm_m2": 1.93, "percent_of_channels_reflected": 64.0, "program's_estimate_of_the_k_sum's_error_in_the_conductance_percent": 0.8}, "PBEsol+SOC": {"specific_resistance_fOhm_m2": 0.89, "conductance_per_fOhm_m2": 0.7024, "perfect_crystal's_ballistic_conductance_per_fOhm_m2": 1.87, "percent_of_channels_reflected": 62.5, "program's_estimate_of_the_k_sum's_error_in_the_conductance_percent": 0.9}}, "clean_boundary's_specific_resistance_fOhm_m2": {"r²SCAN": 0.634, "PBEsol": 0.61, "LAK": 0.674, "PBEsol+SOC": 0.672}, "added_resistance_fOhm_m2": {"r²SCAN": 0.231, "PBEsol": 0.217, "LAK": 0.249, "PBEsol+SOC": 0.218}, "added_as_percent_of_the_clean": {"r²SCAN": 36, "PBEsol": 36, "LAK": 37, "PBEsol+SOC": 33}, "agreement": "All 4 methods with a value have it raise the resistance, by 33% to 37%.", "in_r²SCAN": {"guest's_neighbours_within_1.25_times_its_shortest_bonds_A": {"Ir": [2.65, 2.7, 2.7, 2.71, 2.71, 2.73, 2.73, 2.74, 2.74, 2.75], "Mo": [2.72, 2.72]}, "widening_over_the_clean_boundary_A": 0.01, "grains'_slide_from_the_start_A": 0.06, "largest_change_in_a_distance_under_3.5_A_from_the_start_A": 0.04, "guest's_Bader_charge_e": 1.1}, "notes_on_the_results": {"doubts": ["In r²SCAN and PBEsol and LAK and PBEsol+SOC this cell or the clean one lacks the second, refined self-consistent run, so their difference is less sure."]}}], "the_boundary": {"about": "In r²SCAN, for the clean boundary in the periodic bicrystal. A bond joins atoms within 3.28 Å. An atom is disturbed if its neighbours lie, as a root mean square, over a tenth of the shortest bond from their places in either grain.", "lattice_constants_A": [3.845, 3.845, 3.845], "energy_J_m2": 1.286, "excess_volume_A3_per_A2": 0.3, "repeat's_area_A2": 22.2, "the_boundary's_plane_is": "a glide plane", "disturbed_atoms_per_nm2": 36.1, "net_bonds_missing_per_nm2": 27.1, "shortest_distances_A": {"bicrystal": {"Ir–Ir": 2.56}, "bulk": {"Ir–Ir": 2.72}}}, "structure_at_4.51_guests_per_nm2": {"guest's_place_among_the_atoms_between_counted_from_0": 9, "repeat_in_the_plane_A": [[2.7188, 0.0, 0.0], [0.0, 8.1564, 0.0]], "lower_crystal": {"fills_the_heights_below_A": 2.725, "vectors_A": [[-2.7188, 0.0, 0.0], [0.0, -8.1564, 0.0], [1.3594, 2.2657, 0.6408]], "atoms_A": [["Ir", 0.679, 2.023, 6.249]]}, "atoms_between_A": [["Ir", 2.039, 7.004, 3.044], ["Ir", 0.679, 1.123, 3.674], ["Ir", 2.039, 3.393, 4.334], ["Ir", 0.679, 5.676, 4.957], ["Ir", 2.038, 7.93, 5.617], ["Ir", 0.679, 2.047, 6.275], ["Ir", 2.038, 4.274, 6.92], ["Ir", 0.679, 6.535, 7.521], ["Ir", 2.038, 0.7, 8.187], ["Mo", 0.679, 2.924, 8.878], ["Ir", 2.038, 5.204, 9.424], ["Ir", 0.678, 7.495, 10.088], ["Ir", 2.038, 1.518, 10.779], ["Ir", 0.678, 3.899, 11.338], ["Ir", 2.038, 6.094, 11.949], ["Ir", 0.679, 2.034, 13.047], ["Ir", 2.038, 8.009, 13.66], ["Ir", 0.679, 5.682, 14.225], ["Ir", 2.038, 3.46, 14.899], ["Ir", 0.679, 1.189, 15.549], ["Ir", 2.038, 7.077, 16.184], ["Ir", 0.679, 4.82, 16.805], ["Ir", 2.038, 2.556, 17.456], ["Ir", 0.678, 0.276, 18.1], ["Ir", 2.038, 6.179, 18.73], ["Ir", 0.678, 3.917, 19.382], ["Ir", 2.038, 1.648, 20.0], ["Ir", 0.678, 7.534, 20.662], ["Ir", 2.038, 5.267, 21.3], ["Ir", 0.678, 2.994, 21.941]], "upper_crystal": {"fills_the_heights_above_A": 22.257, "vectors_A": [[2.7188, 0.0, 0.0], [0.0, 8.1564, 0.0], [-1.3594, -2.2657, 0.6408]], "atoms_A": [["Ir", 2.037, 6.171, 18.733]]}}, "run_times": ["r²SCAN relaxation between two leads, in our DFT code (52 atoms): 10 s on one H200.", "r²SCAN relaxation of a bicrystal and its third vector, in our DFT code, 4 runs (76 to 152 atoms): 44 to 445 s each on 32 vCPUs (AMD EPYC, AMD EPYC 9755, Intel Xeon).", "r²SCAN relaxation between two leads, in our DFT code, 3 runs (52 to 208 atoms): 114 to 697 s each on 32 vCPUs (AMD EPYC, Intel Xeon).", "r²SCAN transmission in our DFT code, 2 runs (76 to 304 atoms): 50 to 560 s each on one H100.", "PBEsol transmission in our DFT code (304 atoms): 471 s on one H100.", "LAK transmission in our DFT code, 2 runs (76 to 304 atoms): 53 to 549 s each on one H100.", "PBEsol+SOC transmission in our DFT code, 4 runs (76 to 304 atoms): 120 to 2,661 s each on one H100.", "PBEsol transmission in our DFT code, 3 runs (76 to 152 atoms): 538 to 2,909 s each on 32 vCPUs (AMD EPYC 9755, Intel Xeon).", "r²SCAN transmission in our DFT code, 2 runs (76 to 152 atoms): 3,147 to 3,569 s each on 32 vCPUs (Intel Xeon).", "LAK transmission in our DFT code, 2 runs (76 to 152 atoms): 1,174 to 2,052 s each on 32 vCPUs (AMD EPYC).", "r²SCAN relaxation of a bicrystal and its third vector, in our DFT code, 2 runs (38 atoms): 33 to 109 s each on 16 vCPUs (AMD EPYC 9755, Intel Xeon)."]}